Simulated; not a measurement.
{"fragment": "cyclo[C(CHC)CHCHCHCHCH]", "formula": "C8H6", "face": "Ru(10-15)", "about": "Part of a network of reactions for the thermal atomic layer deposition of Ru on itself. The slab was cut from the crystal at rev-vdW-DF2's lattice (a = 2.711, c = 4.276 Å), and is 7.2 Å thick, with its lowest 50% of atoms held. It has narrow (0001) terraces, between steps of both close-packed sorts. In rev-vdW-DF2's tests of this slab with Cl, CO and an adatom, a finer k-mesh than the energies' moved an energy of adsorption by up to 0.01 eV (0.6%), a wider cell (where the site was the same) by 0.01 eV (0.6%), and more held layers by 0.13 eV (7.0%), where the percentages are of those energies' mean size.", "method": "Plane-wave PAW DFT. rev-vdW-DF2 made the structures and vibrations, from starts that learned potentials proposed, and r²SCAN+rVV10, optB88-vdW and RPBE are single points on those structures. optB88-vdW is close kin to rev-vdW-DF2, so their agreement shows little, and RPBE has no dispersion, so it binds large fragments too weakly. A star marks what is adsorbed. Each fragment is alone in its cell on a clean face, where a film that grows is crowded and rough. Energies are electronic, with no zero-point energy unless they say so. The slab is Ru80, with its lowest 40 atoms held, in a cell of 1.35 nm² by 22.5 Å, with a dipole correction. Its k-mesh is 2×2 shifted for structures and 3×3 for energies, which are extrapolated from a Gaussian smearing of 0.2 eV. Each energy had a search for lower electronic states. rev-vdW-DF2's also tested for a magnet, and the other methods have spin only where it found one. Free molecules and solids were relaxed in rev-vdW-DF2 too, in cells and meshes of their own, and each method has one cutoff for them and the slab. Atoms count as bonded within 1.22 times the sum of their covalent radii plus 0.1 Å, and hollows of different stacking aren't told apart. Wavenumbers are with the slab held still, so by the reduced mass the stretch of a bond to one of its atoms is too low, by up to about half where that atom is much the lighter.", "search": "The learned potential PET-MAD relaxed 112 starts, which were made by docking it at random sites. It then tried 96 changes to the lowest. Another learned potential relaxed 144 more starts. DFT relaxed 5 of the proposed structures.", "known_errors": ["Against 9 binding energies of H, O and small molecules on Ru, Rh and Ir, derived from measurements, the mean absolute error was 0.33 eV (29% of the mean size) in rev-vdW-DF2, 0.49 (43%) in r²SCAN+rVV10, 0.33 (29%) in optB88-vdW and 0.29 (25%) in RPBE. In rev-vdW-DF2, all of them were too strong. RPBE's error is mostly that of NH₃ and two alkanes, which it binds too weakly or not at all. In rev-vdW-DF2, 7 differences between them of over 0.2 eV (0.61 on average) were 25% off, and 100% had the right sign. So rev-vdW-DF2 missed our pass mark (0.2 eV and 25%, with differences under 50% off and 85% right in sign). Trends between faces are barely tested. No measured case had a halogen, a precursor or a large ligand, or was on Mo or a compound.", "A random 75 early fragments were searched again, about three times as hard and from another seed. In rev-vdW-DF2 that found a state over 0.1 eV lower (3% of a mean formation energy) in 6 of them, by at most 0.8 eV. The larger ones among them had had about 50 to 65 starts on PET-MAD, where later ones have 112."], "first_starts_that_became_something_else_on_PET-MAD": {"cyclo[C(CHC)CHCCHCHCH]* + H*": 4, "cyclo[C(CHC)CHCHCCHCH]* + H*": 4, "cyclo[C(CHC)CCHCHCHCH]* + H*": 2, "cyclo[CCHCHCHCHCH]* + CHC*": 1, "others": 6}, "formation_energy_eV": {"reaction": "8 CH4(g) → cyclo[C(CHC)CHCHCHCHCH]* + 13 H2(g)", "rev-vdW-DF2": 5.64, "r²SCAN+rVV10": 6.5, "optB88-vdW": 5.9, "RPBE": 8.77, "range": "3.13 eV, 47% of their mean size (0.86 eV without RPBE)", "signs": "agree"}, "in_rev-vdW-DF2": {"bonded": "C to 4 Ru; C to 1 Ru (×7)", "bonds_to_the_slab_Å": {"C1–Ru(s)": [2.17, 2.2, 2.21, 2.24], "C2–Ru(s)": [2.23], "C4–Ru(s)": [2.35], "C5–Ru(s)": [2.18], "C7–Ru(s)": [2.43], "C9–Ru(s)": [2.24], "C11–Ru(s)": [2.23], "C13–Ru(s)": [2.31]}, "own_bonds_Å": {"C1–C2": 1.48, "C2–C4": 1.46, "C4–C5": 1.46, "C5–C7": 1.43, "C7–C9": 1.44, "C9–C11": 1.45, "C4–C13": 1.47, "C11–C13": 1.43}, "bader_charge_e": -0.96, "bader_charges_e": {"C1": -0.56, "C2": -0.1, "C4": -0.07, "C5": -0.12, "C7": -0.09, "C9": -0.12, "C11": -0.1, "C13": -0.11}, "work_function_eV": {"clean": 4.87, "with_it": 4.29}, "d_band_centre_of_the_bonded_atoms_when_clean_eV": -1.44, "largest_move_of_a_slab_atom_Å": 0.12, "wavenumbers_cm-1": "86 117 177 271 286 318 345 365 421 454 471 503 561 582 617 700 751 766 790 818 844 879 913 957 975 1021 1098 1111 1145 1227 1276 1318 1353 1373 1395 1431 3001 3009 3011 3033 3033 3066", "poses_and_their_eV_above_it_on_the_structures_mesh": [["C to 4 Ru; C to 1 Ru (×7)", 0.0], ["C to 3 Ru; C to 1 Ru (×6)", 0.16], ["C to 3 Ru; C to 2 Ru; C to 1 Ru (×4)", 0.45], ["C to 3 Ru; C to 1 Ru (×5)", 0.66]], "structure_Å": "C1 0.00 0.00 0.15; C2 -1.21 -0.03 1.00; H3 -1.45 0.87 1.58; C4 -2.00 -1.21 1.32; C5 -1.44 -2.56 1.22; H6 -0.35 -2.65 1.20; C7 -2.22 -3.71 1.56; H8 -1.68 -4.65 1.71; C9 -3.59 -3.62 1.98; H10 -4.00 -4.43 2.59; C11 -4.14 -2.28 2.14; H12 -5.05 -2.17 2.73; C13 -3.37 -1.11 1.85; H14 -3.68 -0.15 2.27; Ru(s) -0.56 1.36 -1.50; Ru(s) -0.26 -1.34 -1.53; Ru(s) 1.60 1.54 -0.12; Ru(s) 1.89 -1.08 -0.13; Ru(s) -2.60 -0.21 -0.73; Ru(s) -2.30 -2.94 -0.75; Ru(s) -4.33 -4.47 0.04; Ru(s) -4.67 -1.73 0.05"}, "run_times": ["a search for a fragment's poses with the learned potential PET-MAD (94 atoms): 1,500 s on 16 vCPUs (Intel Xeon).", "relaxations with a learned potential, and not DFT (94 atoms): 31 s on one shared H100.", "rev-vdW-DF2 relaxation of a slab, 6 runs (80 to 94 atoms): 45 to 457 s each on 16 vCPUs (AMD EPYC, Intel Xeon).", "rev-vdW-DF2 single point on a slab, with a search for lower electronic states, 3 runs (80 to 94 atoms): 29 to 407 s each on 16 vCPUs (AMD EPYC).", "r²SCAN+rVV10 single point on a slab, with a search for lower electronic states, 2 runs (80 to 94 atoms): 156 to 538 s each on 16 vCPUs (AMD EPYC, Intel Xeon).", "optB88-vdW single point on a slab, with a search for lower electronic states, 2 runs (80 to 94 atoms): 54 to 98 s each on 16 vCPUs (AMD EPYC, Intel Xeon).", "RPBE single point on a slab, with a search for lower electronic states, 2 runs (80 to 94 atoms): 37 to 175 s each on 16 vCPUs (AMD EPYC, Intel Xeon).", "rev-vdW-DF2 force constants of an adsorbate by finite differences in the DFT code, 3 runs (94 atoms): 545 to 1,481 s each on 16 vCPUs (AMD EPYC, Intel Xeon)."]}